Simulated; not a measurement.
{"formula": "RbSrIrH6", "space_group": "F-43m", "property": "electric field gradients and quadrupole couplings", "method": {"name": "r²SCAN", "program": "dft", "known_error": "In our tests on 74 crystals, 83 quadrupole couplings of various elements lay typically 10% from the measured ones, and within 25% four times in five, though small ones can be far off."}, "notes": ["The gradients are for atoms at rest. Vzz is the tensor's principal value of largest size. A coupling is the size of eQVzz/h, for the isotope's tabulated quadrupole moment Q (Stone, IAEA, INDC(NDS)-0833, 2021).", "Spin–orbit coupling is left out, which can move the gradients at and beside Ir. In our tests it moved some heavy elements' by next to nothing, and Bi's in Bi₂Se₃ by over half.", "Our tests had no ²H.", "The remaining notes are on the crystal's structure and ground state.", "The gap in r²SCAN is typically 20 to 30% too narrow, by our tests.", "With spin–orbit coupling a gap in r²SCAN is usually too narrow, so it needn't be nearer the real one than the gap without."], "values": {"sites": {"Rb": {"Vzz_1e21_V_per_m2": 0.0}, "Sr": {"Vzz_1e21_V_per_m2": 0.0}, "Ir": {"Vzz_1e21_V_per_m2": 0.0}, "H": {"Vzz_1e21_V_per_m2": 1.17, "asymmetry": 0.03, "Vzz_axis": "along ⟨100⟩ (towards a neighbouring Ir)", "isotope": "2H", "quadrupole_coupling_size_MHz": 0.081, "highest_NQR_line_MHz": 0.061}}}, "structure": {"cell": {"a": 7.922}, "sites": [["Rb", "4a", 0, 0, 0], ["Sr", "4b", 0.5, 0.5, 0.5], ["Ir", "4c", 0.25, 0.25, 0.25], ["H", "24g", 0.0383, 0.25, 0.25]], "relaxed_in": "r²SCAN", "starting_structure": "a calculated one, made by putting other elements into a structure from the Materials Project or the Crystallography Open Database and relaxing it with the learned potential PET-OMat"}, "ground_state": {"method": "r²SCAN", "program": "dft", "energy_above_hull_meV_per_atom": 0, "magnetic_order": "none"}, "notes_on_the_results": {"notes": ["Among the atoms of H, Vzz lies along 3 different directions."]}, "run_times": {"this_property": ["r²SCAN single point with electric field gradients (9 atoms, 7×7×7 k-mesh): 8 s on 4 vCPUs (Intel Xeon)."]}}